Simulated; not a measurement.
{"material": "amorphous Al₆₉La₃₁ oxide", "nominal_atomic_percent": {"Al": 27.6, "La": 12.4, "O": 60.0}, "how_its_cells_were_made": "The learned potential PET-MAD-S 1.6 cooled 6 melts of about 100 atoms (starting temperature 3400 to 3900 K) at 74 to 85 K/ps, with its pressure corrected to DFT's, to 45% of their starting temperature, and then to 300 K in a few ps. VASP, in r²SCAN+rVV10 without spin, then relaxed each glass's atoms and volume at 0 K. Springs kept the hot anions from pairing. So fast a quench leaves more disorder than a real glass has, and the composition may really crystallise or unmix.", "cells": 6, "density": {"method": "The volume that VASP's r²SCAN+rVV10 gave after the learned potential's quench.", "known_error": "It was 4% from the measured density (root mean square) in 45 oxide glasses and dense films.", "g_per_cm3": 4.32}, "thermal_conductivity": {"method": "Calculated by the harmonic theory of Allen and Feldman, in r²SCAN+rVV10 without spin, by our plane-wave PAW DFT code. That relaxed each cell's atoms again at its volume, to 0.003 eV/Å, and found its force constants by perturbation theory, at 500 eV and Γ. They were interpolated to 4×4×4 wavevectors, with the long-ranged forces of the Born charges. A mode's diffusivity sums its couplings to the others by the heat flux, and we gave that sum's delta function a Gaussian's standard deviation of 1.2 to 1.3 meV, which is four spacings of the lower half of the modes. The modes have Bose–Einstein statistics, and the structure is frozen at every temperature. Anharmonicity, the long free paths of sound waves, any electrons' heat and a film's interfaces are left out.", "known_error": "It usually reads low, and it failed its check on films. For about 55 bulk oxide glasses at room temperature, it gave a median 0.8 of the measured value, and 0.65 to 1.1 for eight in ten. About a quarter of those were measured as diffusivities, which we multiplied by our own heat capacities. For 19 oxide and nitride films the median was 0.8 too, but that range was 0.5 to 1.6, and it predicted the changes between one laboratory's films no better than assuming none. In–Zn and In–Ga–Zn oxides read 0.45 to 0.75, and no oxide of Hf or Zr could be checked. Other temperatures are nearly unchecked, and the cold values can be much lower still, as Si₃N₄'s was at 100 K.", "numerical_tests": "In tests on three to fourteen oxide cells each, other k-points, a higher cutoff or HSE06 moved the value at 300 K by under 2%. Twice the atoms moved Al₂O₃'s by 2%, and SiO₂'s by −1 ± 8%. VASP's force constants, with our own sum, agreed within 3% in two cells.", "at_300_k_w_per_m_k": 0.904, "its_standard_error_over_the_cells": 0.01, "by_cell_at_300_k_w_per_m_k": {"1": 0.943, "2": 0.889, "3": 0.852, "4": 0.896, "5": 0.934, "6": 0.911}, "thermal_diffusivity_at_300_k_mm2_per_s": 0.408, "by_temperature_w_per_m_k": {"100 K": 0.41, "150 K": 0.595, "200 K": 0.732, "250 K": 0.832, "300 K": 0.904, "400 K": 0.997, "500 K": 1.05, "600 K": 1.08}}, "minimum_thermal_conductivity": {"method": "Cahill and Pohl's formula, for comparison, with the speeds of sound from Voigt's averages of VASP's r²SCAN+rVV10 elastic constants. For those a learned potential proposed how the ions follow a strain.", "known_error": "For about 75 oxides and nitrides, the value at 300 K was a median 1.0 times the measured one, and 0.7 to 1.6 for eight in ten. Such cells' Young's moduli average about a fifth under the measured ones, so the speeds are probably a tenth low.", "longitudinal_and_transverse_speeds_km_per_s": [5.77, 3.11], "at_300_k_w_per_m_k": 1.0, "at_high_temperature_w_per_m_k": 1.2}, "thermodynamics": {"method": "Our harmonic sums over the same r²SCAN+rVV10 modes of our DFT code, at constant volume.", "known_error": "They weren't checked against measurements. They leave out anharmonicity, expansion, the glass transition and the configurational entropy.", "heat_capacity_j_per_g_k": {"100 K": 0.198, "150 K": 0.304, "200 K": 0.391, "250 K": 0.46, "300 K": 0.513, "400 K": 0.586, "500 K": 0.629, "600 K": 0.656}, "vibrational_entropy_at_300_k_j_per_k_and_mole_of_atoms": 17.6, "zero_point_energy_mev_per_atom": 78.4}, "vibrations": {"method": "Our sums over the same harmonic r²SCAN+rVV10 modes and Allen–Feldman diffusivities of our DFT code, with the cells pooled. A participation ratio is 1 where all atoms share a mode's energy equally.", "known_error": "They weren't checked against measurements. In four cells of various glasses, VASP's wavenumbers agreed within about 5 cm⁻¹ (root mean square). So small a cell describes the lowest band poorly, and overstates a localised mode's participation ratio.", "columns": ["per cent of the modes", "their mean diffusivity in mm²/s", "per cent of the conductivity at 300 K", "their mean participation ratio at Γ", "per cent of the infrared intensity at Γ, by the Born charges of every cell"], "by_wavenumber_per_cm": {"0 to 50": [1.4, 0.925, 4.6, 0.11, 0.2], "50 to 100": [6.4, 0.536, 11.9, 0.16, 1.3], "100 to 150": [7.9, 0.448, 12.0, 0.27, 3.0], "150 to 200": [7.5, 0.431, 10.6, 0.43, 4.0], "200 to 250": [7.5, 0.423, 10.1, 0.47, 4.1], "250 to 300": [7.4, 0.431, 9.7, 0.46, 4.1], "300 to 350": [7.6, 0.441, 9.5, 0.45, 6.1], "350 to 400": [6.9, 0.447, 8.3, 0.44, 6.7], "400 to 450": [6.2, 0.413, 6.4, 0.43, 6.2], "450 to 500": [5.1, 0.351, 4.1, 0.4, 5.2], "500 to 550": [4.4, 0.305, 2.8, 0.35, 5.2], "550 to 600": [4.4, 0.268, 2.3, 0.31, 5.9], "600 to 650": [4.5, 0.249, 1.9, 0.29, 7.0], "650 to 700": [4.3, 0.241, 1.6, 0.27, 7.1], "700 to 750": [4.3, 0.216, 1.3, 0.22, 10.9], "750 to 800": [4.5, 0.214, 1.2, 0.21, 8.1], "800 to 850": [3.8, 0.205, 0.8, 0.17, 6.6], "850 to 900": [3.2, 0.199, 0.6, 0.12, 4.7], "900 to 950": [1.8, 0.172, 0.3, 0.09, 2.6], "950 to 1000": [0.7, 0.092, 0.0, 0.04, 1.0]}}, "dielectric_response": {"method": "Perturbation theory in r²SCAN+rVV10 by our DFT code, on a shifted 2×2×2 mesh, with the ions' part from the harmonic modes at Γ. One soft mode can dominate that part in a cell, so these are medians over every cell.", "known_error": "These weren't themselves checked against measurements. In 356 oxide cells both constants were a median 2% above those of a method in VASP, whose static constant erred by about 25% against measured oxides. That one was 1.6 to 1.8 times too high for five of nine films with much La or Zr, and only 0.4 to 0.6 of the four highest measured constants, those of Nb₂O₅, SrTa₂O₆, LaLuO₃ and a bismuth borate.", "electronic_dielectric_constant": 3.26, "static_dielectric_constant": 13.6, "mean_born_charges_e": {"Al": 2.7, "La": 3.95, "O": -2.05}}, "run_times": ["r²SCAN+rVV10 relaxation, perturbation theory with a field and Allen–Feldman sums in our DFT code, 6 runs (100 atoms): 354 to 485 s each on 16 vCPUs (AMD EPYC)."]}